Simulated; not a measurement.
{"formula": "CoBr2", "space_group": "P-3m1", "property": "the electronic and static permittivities, Born charges and optical vibrations at Γ", "method": {"name": "the dielectric response, starting from the crystal as relaxed in r²SCAN+D4", "program": "our DFT code", "run_in": "r²SCAN+D4, with HSE06's ε∞", "by_quantity": ["birefringence: HSE06, on the structure from r²SCAN+D4, of the electrons alone, at long wavelengths; in size", "electronic permittivity: HSE06, on the structure from r²SCAN+D4", "refractive index: HSE06, on the structure from r²SCAN+D4, of the electrons alone, at long wavelengths"], "in_general": "Perturbation theory gives the electronic permittivity and, except in most magnets, the Born charges. Where it can't take the ground state's functional, another stands in. Harmonic vibrations give the ions' part. Against measurements, r²SCAN's electronic permittivity was typically 5% off (HSE06's 2%), at worst 31% high or 66% low, and the top frequency 3%. Across 120 crystals, r²SCAN's static permittivity was typically 4% off below 20, and 21% above. Our DFT code gives the electrons' response and force constants. A repeat uses VASP. Our own scripts take slopes where runs give only forces or Berry phases, impose symmetry and sum rules, find the modes, and apply Gonze and Lee's formulas."}, "caution": "Some of these results are doubtful; see the notes after them.", "values": {"electronic_permittivity": "4.02 (in HSE06, on the structure from r²SCAN+D4)", "static_permittivity": 6.1, "refractive_index": "2.004 (in HSE06, on the structure from r²SCAN+D4)", "birefringence": "0.223 (in HSE06, on the structure from r²SCAN+D4)", "lowest_optical_vibration_at_Γ_in_cm⁻¹": "101 (in r²SCAN+D4)", "highest_vibration_at_Γ_without_the_longitudinal_shift_in_cm⁻¹": "195 (in r²SCAN+D4)", "highest_vibration_at_Γ_with_the_longitudinal_shift_in_cm⁻¹": 224}, "structure": {"cell": {"a": 3.729, "c": 6.138}, "sites": [["Co", "1a", 0, 0, 0], ["Br", "2d", "1/3", "2/3", 0.2322]], "relaxed_in": "r²SCAN+D4", "starting_structure": "a calculated one from the Materials Project"}, "notes_on_the_results": {"notes": ["Our DFT code calculated the vibrations at Γ and the Born charges in r²SCAN+D4, from the forces and the Berry phases with atoms moved, for the relaxed crystal, in its magnetic order. Perturbation theory here doesn't take that functional with spin, so the electronic permittivity is HSE06's, on the same structure. The field's k-mesh was a little too coarse. So the response is corrected by half of the change that PBEsol+U shows from that mesh to a converged one, since HSE06's electronic permittivity changed by about that share in our tests. Uncorrected, its mean is 3.98. In our tests HSE06's electronic permittivity was 5% below the measured one in MnO, and 7 to 25% below PBEsol+U's in four oxides.", "Electronic permittivity ε∞, with the ions held: 4.31 in the plane of a and b and 3.43 along c, with a mean of 4.02. Well below the gap and above the vibrations, the mean gives a refractive index of 2.004, and the birefringence is 0.223, with the lower index for a field along c.", "Born charges in e, as means over directions: Co +1.98 (principal values +1.22, +2.36 and +2.36), Br −0.99 (principal values −1.18, −1.18 and −0.61).", "Static permittivity, with the ions free and the cell held: 7.16 in the plane of a and b and 4.04 along c, with a mean of 6.12. Of the 2.10 that the ions add to the mean, 1.90 comes from the vibration at 173 cm⁻¹ (kinetic energy 73% Co and 27% Br) and 0.20 from that at 195 cm⁻¹ (73% Co and 27% Br). The polar vibrations' mean frequency, weighted by what each adds and taken over inverse squares, is 175 cm⁻¹.", "Optical vibrations at Γ, without the longitudinal shift, in cm⁻¹: 101 (×2), 162, 173* (×2), 195*. Those marked * are infrared-active. The lowest one's kinetic energy is 100% Br, and the highest one's 73% Co and 27% Br. With the field that a long polar wave brings, the highest frequency in any direction is 224 cm⁻¹.", "For comparison, the crystal was relaxed again and calculated wholly in PBEsol, with a U of 3.32 eV on Co, without dispersion forces. Its volume there is 2.4% larger. That gives a mean electronic permittivity of 4.50 and a static one of 6.35, with the lowest vibration at 100 cm⁻¹."], "on_the_method": {"caveats": ["Our DFT code calculated the vibrations at Γ and the Born charges in r²SCAN+D4, from the forces and the Berry phases with atoms moved, for the relaxed crystal, in its magnetic order. Perturbation theory here doesn't take that functional with spin, so the electronic permittivity is HSE06's, on the same structure. The field's k-mesh was a little too coarse. So the response is corrected by half of the change that PBEsol+U shows from that mesh to a converged one, since HSE06's electronic permittivity changed by about that share in our tests. Uncorrected, its mean is 3.98. In our tests HSE06's electronic permittivity was 5% below the measured one in MnO, and 7 to 25% below PBEsol+U's in four oxides."]}}, "run_times": {"this_calculation": ["Our DFT code, r²SCAN+D4 finite-difference Γ-point phonons with their ground state (6 atoms, 144 k-points, spin-polarised): 63 s on 16 vCPUs (AMD EPYC).", "Our DFT code, r²SCAN+D4 single point with Berry-phase polarisation, 4 runs (6 atoms, 192 k-points, spin-polarised): 15 s to 2.4 min each on 4 vCPUs, summing to 7.2 min.", "Our DFT code, HSE06 single point (6 atoms, 36 k-points, spin-polarised): 24 s on 16 vCPUs (AMD EPYC).", "Our DFT code, HSE06 DFPT permittivity and Born charges with their ground state (6 atoms, 36 k-points, spin-polarised): 8.8 min on 16 vCPUs (Intel Xeon).", "Our DFT code, PBEsol+U single point, 7 runs (6 atoms, spin-polarised): from 1 s (50 k-points, light settings) to 18 s (36 k-points, light settings) on 4 vCPUs, summing to 47 s.", "Our DFT code, PBEsol+U search for the lowest filling of the orbitals, 3 runs (6 atoms, 36 k-points, spin-polarised, light settings): 1 to 8 s each on 4 vCPUs, summing to 13 s.", "Our DFT code, PBEsol+U single point with band energies, 4 runs (6 atoms, 300 k-points, spin-polarised): from 3 s to 22 s (both of those: bands at 17 k-points) on 4 vCPUs, summing to 42 s.", "Our DFT code, PBEsol+U DFPT permittivity and Born charges with their ground state (6 atoms, 36 k-points, spin-polarised): 12 s on 4 vCPUs (AMD EPYC).", "Our DFT code, PBEsol+U DFPT permittivity and Born charges with their ground state (6 atoms, 144 k-points, 192-point k-mesh for the field's response in a reduced basis, 1,600-point k-mesh for the sum of the electric susceptibility, spin-polarised): 2.4 min on 16 vCPUs (Intel Xeon).", "Our DFT code, PBEsol+U relaxation, 2 runs (6 atoms, spin-polarised): 56 s (300 k-points, 4 steps) and 81 s (72 k-points, 10 steps) on 4 vCPUs (Intel Xeon).", "Our DFT code, PBEsol+U DFPT Γ-point phonons, permittivity and Born charges with their ground state (6 atoms, 144 k-points, 192-point k-mesh for the field's response in a reduced basis, 1,600-point k-mesh for the sum of the electric susceptibility, spin-polarised): 5.8 min on 16 vCPUs (Intel Xeon).", "Together these used 5.7 vCPU-hours."]}}